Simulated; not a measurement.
{"formula": "Y6Ni2N", "space_group": "P2_1/c", "property": "Bader charges", "method": {"name": "r²SCAN, with Bader's analysis of the density", "program": "our DFT code", "known_error": "In our tests on over 100 crystals, our DFT code's and VASP's mean charges of an element differed by 0.01 e in the median, and by about 0.3 e at most, in perchlorates, where our DFT code's match a calculation with all the electrons."}, "notes": ["Sites are numbered by element in the order of the structure's list, and are given only where an element's atoms differ by 0.05 e or more.", "A Bader charge is not an oxidation state: in a salt it's usually smaller, and in an alloy it also counts how the atoms share the space.", "Our own script averages the atoms' charges, and gives any maximum of the density on a bond between two like atoms of a non-metal or metalloid to those atoms.", "Electrons between the atoms, as in an electride, count as an atom's unless the density has a maximum there."], "values": {"mean_charges_e": {"Y": 1.29, "Ni": -2.65, "N": -2.04}, "charges_of_unlike_sites_e": {"Y1": 1.3, "Y2": 1.23, "Y3": 1.34}, "mean_basin_volumes_Å3": {"Y": 19.8, "Ni": 34.4, "N": 16.1}, "electrons_outside_the_atoms_per_formula_unit": 0.38}, "structure": {"cell": {"a": 6.377, "b": 6.8, "c": 11.407, "beta": 122.84}, "sites": [["Y", "4e", 0.1145, 0.0411, 0.2388], ["Y", "4e", 0.2441, 0.6955, 0.0654], ["Y", "4e", 0.3688, 0.1811, 0.0608], ["Ni", "4e", 0.2966, 0.0888, 0.7587], ["N", "2a", 0, 0, 0]], "relaxed_in": "r²SCAN", "starting_structure": "a calculated one from the Alexandria database"}, "ground_state": {"method": "r²SCAN", "program": "our DFT code", "energy_above_hull_meV_per_atom": 28, "magnetic_order": "none"}, "notes_on_the_results": {"notes": ["The density has maxima away from the nuclei, whose 0.38 electrons per formula unit belong to no atom."]}, "run_times": {"this_property": ["Our DFT code, r²SCAN single point with Bader charges (18 atoms, 240 k-points): 33 s on 16 vCPUs (AMD EPYC)."]}}